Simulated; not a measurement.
{"formula": "Sn2Se3", "space_group": "R-3m", "property": "one free layer's structure and bands, and the energy to peel it off the crystal", "method": {"name": "r²SCAN+rVV10", "program": "dft", "known_error": "In our tests its exfoliation energies lay within the wide scatter of measurements for three crystals and 35% under the one measurement for a fourth, and of gapless layers only graphene has been compared, whose work function it put 0.3 eV too low."}, "notes": ["The layer's values leave out spin–orbit coupling.", "The shortest contact between the crystal's layers is Se–Se.", "The layer was relaxed with about 14 Å of vacuum between its images, keeping its symmetry, and wasn't tested for distortions or unstable vibrations. Its cell is converged to about 0.3% by its stress, with any steps made between relaxations in fixed cells.", "The space group and the ground state are the bulk crystal's, as are the sizes of the errors in the later notes, though their warnings about the method hold for the layer too."], "caution": "Some of these results are doubtful; see the notes after them.", "values": {"exfoliation_energy_meV_per_Å2": 19.9, "exfoliation_energy_meV_per_atom": 55, "exfoliation_energy_from_a_better_stacking_meV_per_Å2": 20.6, "layer_band_gap_eV": 0.0, "layer_states_at_fermi_level_per_eV_per_atom": 0.33, "layer_work_function_eV": 5.08, "layer_magnetic_order": "none", "layer_thickness_between_outermost_nuclei_Å": 6.56, "layer_strain_when_freed_percent": -0.4, "layer_spacing_in_the_crystal_Å": 9.39, "shortest_contact_between_layers_Å": 3.66}, "structure": {"free_layer": {"layer_group_in_its_standard_setting": "p-3m1", "cell": {"a": 3.984, "b": 3.984, "gamma": 120.0}, "columns": ["element", "x", "y", "height_Å"], "atoms": [["Sn", 0.6667, 0.3333, -1.802], ["Sn", 0.3333, 0.6667, 1.802], ["Se", 0.3333, 0.6667, -3.282], ["Se", 0.0, 0.0, 0.0], ["Se", 0.6667, 0.3333, 3.282]], "relaxed_in": "r²SCAN+rVV10"}, "bulk_crystal": {"cell": {"a": 3.998, "c": 28.176}, "sites": [["Sn", "6c", 0, 0, 0.3972], ["Se", "3a", 0, 0, 0], ["Se", "6c", 0, 0, 0.217]], "relaxed_in": "r²SCAN+rVV10", "starting_structure": "a calculated one from the Alexandria database"}}, "ground_state": {"method": "r²SCAN+rVV10", "program": "dft", "energy_above_hull_meV_per_atom": 27, "magnetic_order": "none"}, "notes_on_the_results": {"notes": ["By an estimate from runs of rigid layers, the crystal would gain 0.6 meV/Å² by sliding its layers to another stacking.", "The remaining notes are on the crystal's structure and ground state.", "Another structure of this formula, one built by analogy with a form of Sn₂S₃, in space group Pnma, lies 21 meV per atom below the crystal."]}, "run_times": {"this_property": ["r²SCAN+rVV10 single point, 5 runs (5 atoms): from 14 s (196 k-points, cell with vacuum) to 52 s (1,372 k-points) on 4 vCPUs (AMD EPYC), summing to 2.5 min.", "r²SCAN+rVV10 single point (5 atoms, 1,372 k-points): 17 s on 16 vCPUs (AMD EPYC).", "r²SCAN+rVV10 relaxation in a fixed cell, 3 runs (5 atoms, 196 k-points, cell with vacuum): from 7 s (4 steps) to 7 s (5 steps) on 16 vCPUs (AMD EPYC), summing to 21 s.", "r²SCAN+rVV10 single point with band energies (5 atoms, 196 k-points, bands at 115 k-points, cell with vacuum): 9 s on 16 vCPUs (AMD EPYC).", "Together these used 22 vCPU-minutes."]}}